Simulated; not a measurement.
{"formula": "LiSrScS3", "space_group": "P2_1/m", "property": "Bader charges", "method": {"name": "r²SCAN, with Bader's analysis of the density", "program": "our DFT code", "known_error": "In our tests on over 100 crystals, our DFT code's and VASP's mean charges of an element differed by 0.01 e in the median, and by about 0.3 e at most, in perchlorates, where our DFT code's match a calculation with all the electrons."}, "notes": ["Sites are numbered by element in the order of the structure's list, and are given only where an element's atoms differ by 0.05 e or more.", "A Bader charge is not an oxidation state: in a salt it's usually smaller, and in an alloy it also counts how the atoms share the space.", "Our own script averages the atoms' charges, and gives any maximum of the density on a bond between two like atoms of a non-metal or metalloid to those atoms.", "The remaining notes are on the crystal's structure and ground state.", "The gap in r²SCAN is typically 20 to 30% too narrow, by our tests."], "values": {"mean_charges_e": {"Li": 0.86, "Sr": 1.56, "Sc": 1.89, "S": -1.43}, "charges_of_unlike_sites_e": {"S1": -1.43, "S2": -1.36, "S3": -1.52}, "mean_basin_volumes_Å3": {"Li": 3.1, "Sr": 19.0, "Sc": 10.3, "S": 31.6}}, "structure": {"cell": {"a": 7.999, "b": 3.876, "c": 8.516, "beta": 105.54}, "sites": [["Li", "2e", 0.088, 0.25, 0.0914], ["Sr", "2e", 0.2012, 0.25, 0.743], ["Sc", "2e", 0.6721, 0.25, 0.6583], ["S", "2e", 0.1153, 0.25, 0.369], ["S", "2e", 0.5495, 0.25, 0.3424], ["S", "2e", 0.7779, 0.25, 0.9726]], "relaxed_in": "r²SCAN", "starting_structure": "a calculated one from the Open Quantum Materials Database"}, "ground_state": {"method": "r²SCAN", "program": "our DFT code", "energy_above_hull_meV_per_atom": 64, "magnetic_order": "none"}, "run_times": {"this_property": ["Our DFT code, r²SCAN single point with Bader charges (12 atoms, 150 k-points): 12 s on 4 vCPUs (AMD EPYC)."]}}